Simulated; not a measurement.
{"formula": "Pb6AmF15", "space_group": "R3m", "property": "Bader charges", "method": {"name": "r²SCAN, with Bader's analysis of the density", "program": "our DFT code", "known_error": "In our tests on over 100 crystals, our DFT code's and VASP's mean charges of an element differed by 0.01 e in the median, and by about 0.3 e at most, in perchlorates, where our DFT code's match a calculation with all the electrons."}, "notes": ["A Bader charge is not an oxidation state: in a salt it's usually smaller, and in an alloy it also counts how the atoms share the space.", "Our own script averages the atoms' charges, and gives any maximum of the density on a bond between two like atoms of a non-metal or metalloid to those atoms.", "The values leave out spin–orbit coupling.", "The remaining notes are on the crystal's structure and ground state.", "Nearly all the compounds of Am from which the hull is built are copies of like elements' compounds, so a missing competing phase is likelier than usual.", "A partly filled 5f shell has several states in r²SCAN, and a calculation can end in one that is up to 0.1 eV per atom above the lowest, with another gap and another ranking of the magnetic orders. In our tests against measurement, r²SCAN bound trivalent americium too weakly, by about 0.8 eV for each Am atom, and tetravalent by 0.4. So it can make americium divalent where it really isn't.", "The ground state's moments on americium are the spins alone, without the orbital moments that spin–orbit coupling brings. In trivalent americium, the usual kind, the orbital moment cancels the spin, so americium may really have no moment.", "r²SCAN puts the filled 5f levels of americium too high and the empty ones too low, so the real gap may be much wider than r²SCAN's, as it was by 1.5 to 2 eV in our tests of three dioxides.", "With spin–orbit coupling a gap in r²SCAN is usually too narrow, so it needn't be nearer the real one than the gap without.", "r²SCAN can choose the wrong magnetic order, or give one to a crystal that really has none."], "caution": "The crystal's structure or ground state is in some doubt; see the notes after the results.", "values": {"mean_charges_e": {"Pb": 1.62, "Am": 2.36, "F": -0.81}, "mean_basin_volumes_Å3": {"Pb": 20.7, "Am": 16.6, "F": 14.2}}, "structure": {"cell": {"a": 4.141, "c": 72.245}, "sites": [["Pb", "3a", 0, 0, 0], ["Pb", "3a", 0, 0, 0.141], ["Pb", "3a", 0, 0, 0.2848], ["Pb", "3a", 0, 0, 0.4266], ["Pb", "3a", 0, 0, 0.5704], ["Pb", "3a", 0, 0, 0.8558], ["Am", "3a", 0, 0, 0.7154], ["F", "3a", 0, 0, 0.033], ["F", "3a", 0, 0, 0.0664], ["F", "3a", 0, 0, 0.1069], ["F", "3a", 0, 0, 0.1776], ["F", "3a", 0, 0, 0.2499], ["F", "3a", 0, 0, 0.3223], ["F", "3a", 0, 0, 0.3837], ["F", "3a", 0, 0, 0.4617], ["F", "3a", 0, 0, 0.5351], ["F", "3a", 0, 0, 0.6062], ["F", "3a", 0, 0, 0.6818], ["F", "3a", 0, 0, 0.7487], ["F", "3a", 0, 0, 0.8201], ["F", "3a", 0, 0, 0.8919], ["F", "3a", 0, 0, 0.9636]], "relaxed_in": "r²SCAN", "starting_structure": "a guess, made by putting other elements into another crystal's structure, with its cell estimated from like compounds, by learned potentials and a fit to DFT's volumes"}, "ground_state": {"method": "r²SCAN", "program": "our DFT code", "energy_above_hull_meV_per_atom": 23, "magnetic_order": "ferromagnetic", "kind_of_order_is_decided_in_this_method": false}, "notes_on_the_results": {"notes": ["The remaining notes are on the crystal's structure and ground state.", "The crystal's relaxation began in space group Cm with 22 atoms in the primitive cell, and ended within 0.03 Å of the higher symmetry of space group R3m.", "The magnetic order is undecided, since the lowest states are too close to rank with confidence."]}, "run_times": {"this_property": ["Our DFT code, r²SCAN single point with Bader charges (22 atoms, 162 k-points, spin-polarised): 4.4 min on 16 vCPUs (Intel Xeon)."]}}